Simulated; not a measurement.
{"formula": "CrIrBe4", "space_group": "F-43m", "property": "plasma frequency and Fermi velocity", "method": {"name": "r²SCAN", "program": "The DFT code and BoltzTraP2 26.3.1", "known_error": "In our tests on 28 metals, its plasma frequencies missed the measured ones by 13% in the median and were mostly too high, most of all in the magnets Fe and FeSn, at 1.7 and 2.6 times the measured."}, "notes": ["BoltzTraP2 interpolated the bands from 120 irreducible k-points. The sums over the Fermi surface are at 300 K, without spin–orbit coupling. The plasma frequency is Drude's, unscreened. All electrons are taken to have one mean free path λ, which isn't calculated. Correlations that make electrons heavier are left out.", "These are the figures of the magnetic order that is given, and can change much with that order.", "The remaining notes are on the crystal's structure and ground state.", "r²SCAN can give a metal moments that are too large, or that the real one lacks, and can choose the wrong order."], "values": {"plasma_frequency_eV": 3.84, "rms_fermi_velocity_1e5_m_per_s": 6.0, "resistivity_times_mean_free_path_1e-16_ohm_m2": 20.7, "spin_polarisation_of_current_percent": 100}, "structure": {"cell": {"a": 6.116}, "sites": [["Cr", "4a", 0, 0, 0], ["Ir", "4c", 0.25, 0.25, 0.25], ["Be", "16e", 0.6249, 0.6249, 0.6249]], "relaxed_in": "r²SCAN", "starting_structure": "a calculated one from the Alexandria database"}, "ground_state": {"method": "r²SCAN", "program": "dft", "energy_above_hull_meV_per_atom": 0, "magnetic_order": "ferromagnetic"}, "notes_on_the_results": {"notes": ["The mean plasma frequency is 3.84 eV for the majority spin and 0.10 eV for the minority spin, which add in squares. In these sums the two spins have 0.15 and 0.00 states per eV and atom. With one relaxation time, the current's spin polarisation is 100%, in favour of the majority spin."]}, "run_times": {"this_property": ["r²SCAN single point with band energies, 2 runs (6 atoms, 12×12×12 k-mesh, spin-polarised): 16 s (bands at 56 k-points) and 19 s (bands at 120 k-points) on 4 vCPUs (Intel Xeon).", "r²SCAN single point with band energies (6 atoms, 12×12×12 k-mesh, bands at 320 k-points, spin-polarised): 5 s on 16 vCPUs (AMD EPYC).", "BoltzTraP2, band interpolation and Boltzmann transport, 2 runs (6 atoms, 4 bands): 9 s (56 irreducible k-points) and 11 s (120 irreducible k-points) on 4 vCPUs (AMD EPYC).", "Together these used 5.0 vCPU-minutes."]}}